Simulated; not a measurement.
{"title": "Dissociative adsorption, on bare monoclinic WO₃(001): NH₃ dissociates at a bond to H", "sort": "dissociative adsorption", "process": "Steps of this sort occur in chemical vapour and atomic layer deposition. These molecules and this surface are one of many combinations that were calculated for comparison, and need not be a working process.", "equation": "NH₃ → NH₂* + H*", "notation": "A star marks what is bound to the surface.", "surface": "bare monoclinic WO₃(001)", "molecules": ["NH₃, ammonia"], "series": [{"series": "on several surfaces: NH₃ dissociates at a bond to H", "what_changes": "the surface", "here": "bare monoclinic WO₃(001)"}, {"series": "on bare monoclinic WO₃(001): HY dissociates at a bond to H", "what_changes": "the molecule HY", "here": "NH₃"}], "method": {"slab": "The slab was cut from the bulk crystal, with 4 layers of octahedra, of which the lowest 2 are held. Half of the outer W keep their upright O. Its back is bare and relaxed. The cell has r²SCAN+rVV10's own lattice constants. The crystal's relaxed lattice is up to 2.5% from the measured one (Acta Cryst. B 25, 1420), and the slab's W planes lie 3 to 4% further apart than in that relaxed crystal. For this record DFT relaxed all but the 64 held atoms of the slab's 128 (W₃₂O₉₆), in a periodic cell of 10.42 by 10.42 Å at 90° (1.08 nm²) that is 30 Å high.", "dft": "Plane-wave PAW DFT in our DFT code, with a cutoff of 540 eV (around which the plane waves fade out), a 2×2 mesh of k-points shifted from Γ by 0.5 and 0.5 of a step, Gaussian smearing of 0.01 eV and a dipole correction. Each gas is one molecule in a box, at the same cutoff. Structures were converged on r²SCAN+rVV10's own forces, to 0.03 eV/Å unless a doubt says otherwise, by our optimiser, in which a learned potential only chooses the next point. Each energy is then a single point with a search for lower electronic states, magnetic ones included. The values in HSE06-D3(BJ), rev-vdW-DF2 and RPBE are such single points on r²SCAN+rVV10's structures, and not those methods' own minima or saddles. RPBE has no dispersion term, so can put a state that dispersion binds, as it does a large adsorbed molecule, far too high.", "search": "Paths were searched with the potential PET-MAD (PET-MAD-S 1.6, learned from r²SCAN without spin), with D3(BJ) added. From 5 choices of reacting atoms it relaxed 281 poses with the bonds half made, tried to climb from 39 of them to saddles, and drove the bonds from 20 other starts, and found 28 paths, repeats included. The choices were of these sorts: with the molecule's H brought to an O atom bonded to one W, and its N to a W atom bonded to five O; with the molecule's H brought to an O atom bonded to two W, and its N to a W atom bonded to five O, across the bond between those; with the molecule's H brought to an O atom bonded to two W, and its N to a W atom bonded to five O. A second learned potential made 163 further searches for saddles and relaxed 200 poses of the adsorbed gas. 4 of the lowest paths were then tried in DFT. The record gives one that runs downhill from the gas if there is one, and otherwise the lowest, preferring those without side reactions. Each saddle has a negative curvature in DFT, and was followed down on both sides. A lower path, or another reaction altogether, may exist. Any barrier between the gas and the path's start wasn't searched for in DFT.", "zero_point_terms": "They are harmonic, from the vibrations of 12 atoms at and around the reacting bonds, with all the others held. Each is for r²SCAN+rVV10's own states, and needn't suit a method whose value is between others.", "warnings": "The optimiser's points go through the program's interface for dynamics, which can warn of a trajectory's energy whenever the search jumps to an unrelated structure. A real change of electronic state at a given structure shows against its single point, and is then listed as a doubt."}, "known_errors": ["This sort of step missed our check against measurements. Against 2 measured activation energies of water's and methanol's sticking on Si(001), with zero-point terms added, r²SCAN+rVV10 was off by 0.45 eV on average (123% of their mean size), and too low in each. On the same structures the error was 0.27 eV (74%) in HSE06-D3(BJ), 0.33 eV (92%) in rev-vdW-DF2, 0.15 eV (40%) in RPBE. An apparent activation energy of sticking is only a rough measure of the saddle's energy from the gas. No precursor was checked.", "In 97 random steps of this kind, searched with one potential, a second search with twice the tries found a path more than 0.1 eV lower, or one with no barrier, in 16, where barriers averaged 0.9 eV. Three slower ones hadn't ended, and neither search can find a mechanism that wasn't among its routes.", "On our structures, mostly of non-metals, VASP's single points repeated 133 of r²SCAN+rVV10's barriers to 0.008 eV on average (1% of their mean size), and 159 reaction energies to 0.012 eV (1%). A finer k-mesh moved such values by under 0.01 eV on average (under 1%), and by 0.17 eV at most.", "Energies are electronic ones, extrapolated to no smearing, with no zero-point, thermal or entropy terms and no spin–orbit coupling. They hold for this slab and coverage, and the slab's size wasn't varied for this case."], "doubts": ["Some of these results are doubtful; see the notes after them."], "reacting_bonds": {"site_and_mechanism": "with the molecule's H brought to an O atom bonded to one W, and its N to a W atom bonded to five O", "bonds_to_form": ["H130–O127", "N129–W110"], "bonds_to_break": ["H130–N129"]}, "outcome": "One saddle was found on the path.", "values": [{"quantity": "barrier", "definition": "The energy of the saddle less that of the path's start.", "eV": {"r²SCAN+rVV10": 1.97, "HSE06-D3(BJ)": 2.17, "rev-vdW-DF2": 1.96, "RPBE": 2.23}, "agreement": "The slab's 3 methods with dispersion span 0.21 eV, or 11% of r²SCAN+rVV10's value.", "zero_point_term_to_add_eV": {"r²SCAN+rVV10": -0.11}}, {"quantity": "saddle's energy from the gas", "definition": "The energy of the saddle less that of the reactants apart. It's negative where the saddle lies below the gas's level.", "eV": {"r²SCAN+rVV10": 0.4, "HSE06-D3(BJ)": 0.78, "rev-vdW-DF2": 0.55, "RPBE": 1.53}, "agreement": "The slab's 3 methods with dispersion agree on the sign, and span 0.38 eV, or 95% of r²SCAN+rVV10's value. RPBE, without dispersion, has the same sign as r²SCAN+rVV10.", "zero_point_term_to_add_eV": {"r²SCAN+rVV10": 0.04}}, {"quantity": "reverse barrier", "definition": "The energy of the saddle less that of the path's end.", "eV": {"r²SCAN+rVV10": 0.04, "HSE06-D3(BJ)": 0.04, "rev-vdW-DF2": 0.04, "RPBE": 0.05}, "agreement": "The slab's 3 methods with dispersion span 0.00 eV.", "zero_point_term_to_add_eV": {"r²SCAN+rVV10": -0.02}}, {"quantity": "adsorption energy", "definition": "The energy of the path's start less that of the reactants apart. It's negative where the gas binds, before it reacts. Only places near the reacting sites were searched.", "eV": {"r²SCAN+rVV10": -1.57, "HSE06-D3(BJ)": -1.39, "rev-vdW-DF2": -1.41, "RPBE": -0.7}, "agreement": "The slab's 3 methods with dispersion agree on the sign, and span 0.18 eV, or 11% of r²SCAN+rVV10's value. RPBE, without dispersion, has the same sign as r²SCAN+rVV10.", "zero_point_term_to_add_eV": {"r²SCAN+rVV10": 0.15}}, {"quantity": "reaction energy", "definition": "The energy of the path's end less that of the reactants apart. It's negative where the step releases energy. The product is the minimum in which this path ends, and may not be the lowest.", "eV": {"r²SCAN+rVV10": 0.37, "HSE06-D3(BJ)": 0.73, "rev-vdW-DF2": 0.51, "RPBE": 1.48}, "agreement": "The slab's 3 methods with dispersion agree on the sign, and span 0.36 eV, or 97% of r²SCAN+rVV10's value. RPBE, without dispersion, has the same sign as r²SCAN+rVV10.", "zero_point_term_to_add_eV": {"r²SCAN+rVV10": 0.06}}, {"quantity": "reaction energy to the lowest product found", "definition": "The same equation's energy, to the lowest product of a separate search over sites and conformers, which a learned potential proposed and DFT relaxed. No path to that product was calculated. This case's series take this value. Its route or site, before it relaxed: with the molecule's H brought to an O atom bonded to two W, and its N to a W atom bonded to five O, across the bond between those. In it O105 is bonded to H130, W115 and W107; W107 is bonded to O95, O101, O121, O123, N129 and O105; N129 is bonded to H131, H132 and W107; H130 is bonded to O105.", "eV": {"r²SCAN+rVV10": 0.05, "HSE06-D3(BJ)": 0.33, "rev-vdW-DF2": 0.24, "RPBE": 1.23}, "agreement": "The slab's 3 methods with dispersion agree on the sign, and span 0.28 eV. RPBE, without dispersion, has the same sign as r²SCAN+rVV10."}], "rate_constants": {"about": "log₁₀ of rates in s⁻¹ over one saddle at one site, by harmonic transition-state theory. Each takes its method's energies, and r²SCAN+rVV10's quantum vibrations of the atoms that the zero-point terms cover, with those under 50 cm⁻¹ raised to that. The spread is that of the methods with dispersion. It isn't the whole error, since tunnelling, other paths, anharmonic motion and the other atoms' entropy are left out. None is given where a barrier is too low for the theory, or from a molecule that the method binds by under 3kT. They haven't been checked against measurements, and aren't rates of growth or etching.", "tables": [{"of": "From the gas over the saddle. It's for a free site and an ideal gas at 1 Torr, and holds while adsorbed molecules mostly desorb again. None is given where they would mostly fill the site.", "rates": [{"celsius": 400, "log10_per_second": {"r²SCAN+rVV10": -1.3, "HSE06-D3(BJ)": -4.1, "rev-vdW-DF2": -2.4, "RPBE": -9.8}, "spread_in_decades": 2.8}]}, {"of": "From the path's start over the saddle. The molecule can desorb instead, so this doesn't rank gases by how readily they react.", "rates": [{"celsius": 100, "log10_per_second": {"r²SCAN+rVV10": -12.6, "HSE06-D3(BJ)": -15.2, "rev-vdW-DF2": -12.3, "RPBE": -16.0}, "spread_in_decades": 2.9}, {"celsius": 200, "log10_per_second": {"r²SCAN+rVV10": -7.1, "HSE06-D3(BJ)": -9.2, "rev-vdW-DF2": -7.0, "RPBE": -9.9}, "spread_in_decades": 2.2}, {"celsius": 300, "log10_per_second": {"r²SCAN+rVV10": -3.6, "HSE06-D3(BJ)": -5.3, "rev-vdW-DF2": -3.4, "RPBE": -5.8}, "spread_in_decades": 1.9}, {"celsius": 400, "log10_per_second": {"r²SCAN+rVV10": -1.1, "HSE06-D3(BJ)": -2.5, "rev-vdW-DF2": -0.9, "RPBE": -3.0}, "spread_in_decades": 1.6}]}]}, "notes": ["HSE06-D3(BJ)'s values are less sure, since the program warned of the surface before the step, the path's start, the saddle and the path's end (dispersion reference change)."], "states": {"about": "All of these are r²SCAN+rVV10's, unless a key names another method. An atom's number is its place in the cell, and a bonded neighbour is any atom within about 1.3 times the sum of the covalent radii, which at a saddle can be a mere contact. Energies count from the surface before the step, with any arriving gas far away. An imaginary wavenumber is from DFT's curvature along a direction that the optimiser's model gave, so its size is a lower limit. Stiff vibrations are the harmonic ones above 1300 cm⁻¹, of the atoms around the reacting bonds alone. A slab's gap and edges are those of the whole thin slab at its k-points, surface states and underside included, so they aren't the material's own. Those points omit Γ, so they can overstate even the slab's gap, and serve only to compare states. Where a molecule has no bound empty level, its LUMO is a state of its box. The dipole is the whole cell's, and is positive where its positive end is on top.", "in_order": [{"state": "the surface before the step", "is": "a minimum", "bonded_neighbours_Å": {"W110": "O94 1.73, O111 1.85, O119 1.86, O103 1.90, O114 1.92", "O127": "W115 1.69"}, "bader_charges_e": {"W110": 3.13, "O127": -0.79}, "gap_eV": {"r²SCAN+rVV10": 2.05, "HSE06-D3(BJ)": 2.95}, "band_edges_from_the_vacuum_eV": {"r²SCAN+rVV10": {"highest_filled": -8.37, "lowest_empty": -6.32}, "HSE06-D3(BJ)": {"highest_filled": -9.12, "lowest_empty": -6.17}}, "dipole_e_Å": -0.01}, {"state": "the arriving gas", "is": "a molecule of NH₃", "lengths_Å": {"H130–N129": 1.01}, "stiff_vibrations_per_cm": [1670, 1671, 3475, 3592, 3594], "bonded_neighbours_Å": {"N129": "H132 1.01, H130 1.01, H131 1.01", "H130": "N129 1.01"}, "bader_charges_e": {"N129": -1.05, "H130": 0.35}, "homo_lumo_gap_eV": {"r²SCAN+rVV10": 6.23, "HSE06-D3(BJ)": 6.76}}, {"state": "the path's start", "is": "a minimum", "energy_eV": -1.57, "lengths_Å": {"H130–O127": 2.12, "N129–W110": 2.33, "H130–N129": 1.02}, "stiff_vibrations_per_cm": [1646, 1664, 3393, 3477, 3548], "bonded_neighbours_Å": {"W110": "O94 1.76, O111 1.85, O119 1.86, O114 1.94, O103 1.94, N129 2.33", "O127": "W115 1.70", "N129": "H132 1.02, H131 1.02, H130 1.02, W110 2.33", "H130": "N129 1.02"}, "bader_charges_e": {"W110": 3.16, "O127": -0.86, "N129": -1.15, "H130": 0.43, "sum over the atoms from the gas": 0.13}, "gap_eV": {"r²SCAN+rVV10": 2.06, "HSE06-D3(BJ)": 2.96}, "dipole_e_Å": 0.35}, {"state": "the saddle", "is": "a saddle", "energy_eV": 0.4, "lengths_Å": {"H130–O127": 0.96, "N129–W110": 1.99, "H130–N129": 3.4}, "angles_deg": {"N129–H130–O127": 61, "H130–N129–W110": 114}, "imaginary_wavenumber_per_cm": 152, "stiff_vibrations_per_cm": [1557, 3512, 3611, 3855], "bonded_neighbours_Å": {"W110": "O94 1.83, O119 1.83, O114 1.86, O103 1.96, O111 2.05, N129 1.99", "O127": "H130 0.96, W115 1.87", "N129": "H132 1.01, H131 1.01, W110 1.99", "H130": "O127 0.96"}, "bader_charges_e": {"W110": 3.15, "O127": -1.1, "N129": -1.17, "H130": 0.62, "sum over the atoms from the gas": 0.25}, "gap_eV": {"r²SCAN+rVV10": 1.03, "HSE06-D3(BJ)": 1.75}, "dipole_e_Å": 0.32}, {"state": "the path's end", "is": "a minimum", "energy_eV": 0.37, "lengths_Å": {"H130–O127": 0.96, "N129–W110": 1.99, "H130–N129": 3.89}, "stiff_vibrations_per_cm": [1560, 3512, 3610, 3820], "bonded_neighbours_Å": {"W110": "O94 1.83, O119 1.83, O114 1.85, O103 1.96, O111 2.07, N129 1.99", "O127": "H130 0.96, W115 1.88", "N129": "H132 1.01, H131 1.01, W110 1.99", "H130": "O127 0.96"}, "bader_charges_e": {"W110": 3.14, "O127": -1.1, "N129": -1.16, "H130": 0.62, "sum over the atoms from the gas": 0.26}, "gap_eV": {"r²SCAN+rVV10": 1.02, "HSE06-D3(BJ)": 1.72}, "dipole_e_Å": 0.33}]}, "structures": {"about": "Positions in Å of the reacting groups and the atoms that hold them, with the vacuum along +z. The slab is periodic in its plane, so two bonded atoms may be printed a cell apart. The minima and saddles are r²SCAN+rVV10's.", "the path's start": "O94 9.45 0.58 17.74; O103 8.32 2.38 19.52; W110 9.54 0.87 19.47; O111 10.95 2.07 19.51; O114 8.00 -0.18 20.01; W115 12.02 3.58 20.12; O119 10.62 -0.55 19.98; O127 11.68 3.42 21.78; N129 9.50 1.26 21.77; H130 10.26 1.88 22.07; H131 8.63 1.70 22.05; H132 9.59 0.39 22.27", "the saddle": "O94 9.43 0.68 17.69; O103 8.31 2.41 19.52; W110 9.41 0.79 19.52; O111 11.02 2.05 19.35; O114 7.87 -0.23 19.77; W115 12.08 3.40 19.82; O119 10.60 -0.56 19.90; O127 11.64 3.44 21.63; N129 9.53 1.23 21.46; H130 11.18 4.14 22.10; H131 9.04 1.99 21.92; H132 10.21 0.82 22.09", "the path's end": "O94 9.44 0.70 17.71; O103 8.31 2.41 19.54; W110 9.39 0.77 19.54; O111 11.00 2.06 19.42; O114 7.85 -0.23 19.77; W115 12.07 3.41 19.80; O119 10.58 -0.57 19.91; O127 11.60 3.50 21.61; N129 9.53 1.22 21.48; H130 11.93 4.20 22.18; H131 9.14 2.04 21.91; H132 10.22 0.80 22.09"}, "notes_on_the_results": {"doubts": ["The program warned of the lowest product in HSE06-D3(BJ) (dispersion reference change).", "At the saddle none of the step's own bonds is clearly forming or breaking: each is either well beyond a bond's length or little changed by the unstable mode, in which H130 moves most. So it's either a very loose saddle or that of another motion on the way, such as a group's turning. Values that rest on it are this path's, and a better path may lie lower."]}, "run_times": ["search for the step's paths with the learned potential PET-MAD and D3(BJ) (132 atoms): 4,332 s on 16 vCPUs (Intel Xeon).", "first guesses at the step's saddles with the learned potential PET-MAD and D3(BJ) (132 atoms): 314 s on 16 vCPUs (Intel Xeon).", "searches for saddles and their ends with a learned potential, and not DFT, 3 runs (132 atoms): 15 to 67 s each on one shared H100.", "turning groups about their bonds, with no energies: 2 s on 4 vCPUs (AMD EPYC).", "relaxations with a learned potential, and not DFT, 2 runs (132 atoms): 29 to 46 s each on one shared H100.", "checks of the proposed structures with the learned potential PET-MAD and D3(BJ), 2 runs (132 atoms): 40 to 337 s each on 8 vCPUs (AMD EPYC, Intel Xeon).", "r²SCAN+rVV10 relaxation in our DFT code, with the learned potential PET-MAD choosing the steps, 10 runs (128 to 132 atoms): 99 to 1,536 s each on 16 vCPUs (AMD EPYC, Intel Xeon).", "r²SCAN+rVV10 single point in our DFT code, with a search for lower electronic states, 13 runs (128 to 132 atoms): 262 to 1,189 s each on 16 vCPUs (AMD EPYC, AMD EPYC 9755, Intel Xeon, Intel Xeon 6975P-C, Intel Xeon Platinum 8375C).", "r²SCAN+rVV10 relaxation of a molecule in our DFT code, with the learned potential PET-MAD choosing the steps (4 atoms): 14 s on 8 vCPUs (AMD EPYC).", "r²SCAN+rVV10 single point of a molecule in our DFT code, with a search for lower electronic states (4 atoms): 18 s on 8 vCPUs (AMD EPYC).", "r²SCAN+rVV10 search for saddles and their ends in our DFT code, with the learned potential PET-MAD choosing the steps (132 atoms): 9,689 s on 16 vCPUs (Intel Xeon).", "search for the lowest product with the learned potential PET-MAD and D3(BJ) (132 atoms): 717 s on 16 vCPUs (AMD EPYC).", "rev-vdW-DF2 single point in our DFT code, with a search for lower electronic states, 2 runs (128 to 132 atoms): 102 to 302 s each on 16 vCPUs (AMD EPYC, Intel Xeon).", "RPBE single point in our DFT code, with a search for lower electronic states, 2 runs (128 to 132 atoms): 90 to 170 s each on 16 vCPUs (AMD EPYC, Intel Xeon).", "HSE06-D3(BJ) single point in our DFT code, with a search for lower electronic states (132 atoms): 1,548 s on 16 vCPUs (Intel Xeon).", "a run of our DFT code that needed more memory (132 atoms): 3,386 s on 16 vCPUs (Intel Xeon).", "ωB97M-V single point in our DFT code, with a search for lower electronic states (132 atoms): 2,367 s on 32 vCPUs (AMD EPYC).", "rev-vdW-DF2 single point of a molecule in our DFT code, with a search for lower electronic states (4 atoms): 10 s on 8 vCPUs (AMD EPYC).", "RPBE single point of a molecule in our DFT code, with a search for lower electronic states (4 atoms): 6 s on 8 vCPUs (AMD EPYC).", "HSE06-D3(BJ) single point of a molecule in our DFT code, with a search for lower electronic states (4 atoms): 11 s on 8 vCPUs (AMD EPYC).", "HSE06-D3(BJ) single point in our DFT code, with a search for lower electronic states (128 atoms): 35 s on one H100.", "rev-vdW-DF2 single points on 3 structures in our DFT code, with a search for lower electronic states (132 atoms): 1,696 s on 16 vCPUs (Intel Xeon).", "RPBE single points on 3 structures in our DFT code, with a search for lower electronic states (132 atoms): 1,063 s on 16 vCPUs (Intel Xeon).", "HSE06-D3(BJ) single points on 3 structures in our DFT code, with a search for lower electronic states (132 atoms): 4,964 s on 16 vCPUs (Intel Xeon).", "r²SCAN+rVV10 force constants by finite differences in our DFT code, 4 runs (128 to 132 atoms): 1,075 to 2,175 s each on 16 vCPUs (AMD EPYC, Intel Xeon, Intel Xeon 6975P-C).", "r²SCAN+rVV10 force constants by finite differences in our DFT code (4 atoms): 44 s on 8 vCPUs (AMD EPYC)."]}